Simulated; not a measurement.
{"material": "amorphous SiO₂/largely crystalline HfO₂ with an oxide layer of 75% Ti and 25% Te", "family": "dipole layers between amorphous silica and largely crystalline hafnia", "design": {"dopant": "Ti", "codopant": "Te", "share": 25}, "added_cations_1e14_per_cm2": {"Te": 1.81, "Ti": 5.44}, "method": "Learned potentials made this structure. NEP89 quenched the two films, and PET-MAD relaxed them, and then, with every mass set to 25 u, melted the middle of the stack at 5000 K, held it at 3200 K for 4.5 ps, cooled it to 1400 K in 9 ps and then to 100 K, and relaxed it. r²SCAN at 500 eV (PAW, Γ point, dipole correction) then relaxed it for up to 12 steps, towards 0.12 eV/Å. Atoms tagged 0 stayed where the potentials put them, and those tagged 2 moved as one body. The undoped stacks' and crystalline oxides' values were calculated beforehand in the DFT code, with the same PAW files. A threshold shift is the vacuum step of a blank, which is the same stack with a layer of HfO₂, less this stack's.", "check_against_measurements": "This method missed its check: for six elements, differences between mean shifts were 0.32 V off, where 0.25 was allowed and predicting no change gives 0.44. That supports a large change's direction, and not its size. The other quantities are unchecked. No measured shift was compared for Te. Measured with Ti alone, in other stacks: about +0.25 V for 1 nm of its oxide (Maeng et al., Applied Physics Letters 96, 082905, 2010).", "limits": "There is no silicon channel, gate metal or fixed charge, and the layer was put at the interface by hand. The potentials have no explicit long-range electrostatics. PET-MAD's energies favour large dipoles more than r²SCAN's do, so it probably exaggerates differences between layers. The slab's free faces can set its gap. The melt's height is fixed by an assumed volume for each oxide, which the added thickness mostly repeats.", "note": "This is one small glass. Its step scatters from glass to glass by 0.6 to 1.2 V, depending on the layer, so only the mean of many is a prediction. A state's shares are as the DFT code divides it among the atoms, and another division would give other shares.", "zero_of_the_shifts": "The blank only adds HfO₂ to HfO₂, which should shift nothing, yet its vacuum step lies 0.26 ± 0.05 V from that of the stack with no layer, for an unknown cause. So the zero of these shifts is unsure by about that much, and those from the blank were mostly more negative than the measured ones.", "threshold_shift_of_all_cells_V": {"mean": -0.373, "standard_error": 0.063, "cells": 126, "mean_from_the_stack_with_no_layer": -0.104}, "r2SCAN": {"vacuum_step_hafnia_less_silica_eV": -1.262, "slab_gap_eV": 3.188, "highest_filled_state_shares": {"Si": 0.0, "O": 0.92, "Hf": 0.03, "Te": 0.03, "Ti": 0.01}, "lowest_empty_state_shares": {"Si": 0.01, "O": 0.19, "Hf": 0.03, "Te": 0.03, "Ti": 0.75}, "threshold_shift_V": -0.604, "largest_force_left_eV_per_angstrom": 0.354, "dopants": {"Te": {"effective_coordination_number": 3.53, "oxygen_bond_angstrom": 1.951, "share_of_its_oxygens_on_Si": 0.25, "share_of_its_oxygens_on_Hf": 0.5}, "Ti": {"effective_coordination_number": 4.38, "oxygen_bond_angstrom": 1.867, "share_of_its_oxygens_on_Si": 0.3, "share_of_its_oxygens_on_Hf": 0.48}}, "Si_O_Si_bridges": 41, "oxygens_on_one_Si": 13, "O_O_bonds": 0}, "structure_from_the_learned_potentials": {"cell_angstrom": [10.5, 10.5, 29.0], "elements": "Si O O O O Si O Si O O O O O O O O Si O O O O Si Si O Si Si Si Si O O O O O O O O O Si O O O Si Si O O O Si O Si Si Si Si O O Si O O O O O O O Si Si O O Si Si O Si O O O O O O O Hf O O O O O O Hf Hf Hf Hf Hf Hf Hf O O Hf Hf Hf Hf Hf Hf Hf Hf Hf Hf O O O O O Hf O O O Hf O O Hf O O O O O O O O O O O O O Hf O O Hf O O O O O Hf O O O O O O O O O O Te O O O O Te O O Ti Ti O Ti Ti O O O O Ti Ti", "tags": "000001100110010111111111100010001000000110111110011101001001010011111110221112121112121112222121111112212212211121221112221222122211222211122112111111111111111111111111", "positions_angstrom": [[9.438, 1.567, 7.289], [3.667, 6.087, 7.448], [10.252, 8.343, 5.668], [7.912, 2.169, 7.442], [0.241, 3.894, 8.57], [10.286, 9.244, 11.84], [4.032, 3.859, 10.768], [0.986, 3.529, 7.197], [6.335, 0.138, 7.203], [7.39, 7.577, 10.006], [3.798, 9.123, 12.011], [3.45, 8.221, 8.972], [4.907, 9.695, 5.312], [10.392, 3.492, 13.224], [9.073, 8.654, 8.168], [7.207, 0.232, 14.973], [8.55, 6.043, 13.142], [6.218, 3.047, 11.659], [1.639, 4.87, 10.639], [9.561, 5.772, 19.869], [9.03, 9.415, 12.859], [6.5, 6.22, 10.308], [6.179, 4.335, 12.646], [9.855, 6.027, 14.011], [0.659, 3.713, 10.113], [6.342, 1.71, 7.559], [2.511, 9.424, 8.382], [1.383, 8.343, 5.872], [10.483, 0.241, 11.221], [2.467, 2.821, 7.319], [5.47, 8.047, 7.252], [5.261, 2.635, 6.742], [7.361, 4.944, 9.759], [9.355, 0.16, 6.508], [1.267, 4.969, 6.523], [10.402, 2.577, 6.433], [9.43, 6.233, 8.908], [3.481, 10.419, 5.723], [10.253, 1.352, 8.683], [1.827, 10.332, 9.493], [5.173, 6.395, 9.459], [2.72, 5.62, 6.202], [1.315, 3.629, 14.036], [9.642, 3.898, 10.669], [5.764, 2.099, 9.149], [6.096, 5.761, 11.829], [2.91, 4.714, 11.656], [7.583, 8.795, 5.923], [6.082, 9.27, 6.388], [5.072, 2.545, 10.587], [4.464, 0.098, 12.355], [8.942, 7.723, 9.442], [2.229, 6.995, 5.438], [1.327, 2.286, 10.434], [9.071, 9.065, 6.579], [2.196, 9.582, 5.153], [8.356, 1.772, 12.925], [1.453, 8.596, 7.478], [3.56, 4.339, 5.535], [6.077, 10.334, 12.475], [3.37, 10.364, 7.364], [9.913, 8.336, 10.56], [4.518, 7.212, 8.261], [3.714, 2.834, 6.222], [7.847, 4.406, 13.203], [8.859, 6.119, 11.558], [8.908, 3.078, 13.663], [8.905, 5.224, 10.148], [2.462, 3.776, 12.906], [0.688, 0.886, 9.93], [1.683, 10.274, 15.86], [3.457, 1.497, 5.292], [0.342, 9.747, 21.82], [3.846, 1.973, 22.028], [3.973, 6.806, 18.425], [3.735, 0.558, 13.735], [3.856, 5.787, 15.833], [7.344, 0.501, 23.409], [5.557, 2.748, 20.199], [7.34, 9.746, 21.822], [9.886, 0.384, 16.477], [6.241, 4.339, 16.297], [2.259, 3.338, 20.158], [5.592, 6.907, 23.84], [7.403, 5.808, 19.956], [3.844, 0.499, 23.408], [0.07, 5.98, 15.902], [7.429, 2.251, 19.572], [3.74, 9.386, 19.531], [2.093, 8.338, 22.305], [9.093, 3.091, 22.324], [9.091, 4.465, 23.794], [2.094, 1.651, 23.844], [0.343, 7.371, 19.51], [5.593, 8.337, 22.304], [0.228, 0.317, 19.825], [8.139, 3.967, 16.897], [1.054, 1.586, 16.723], [7.386, 9.183, 19.572], [3.687, 5.185, 19.667], [3.663, 2.011, 19.178], [7.342, 5.757, 23.419], [3.842, 5.758, 23.419], [4.027, 3.928, 18.132], [9.092, 6.906, 23.84], [5.591, 9.712, 23.772], [7.441, 7.359, 18.801], [2.091, 4.465, 23.793], [5.594, 3.089, 22.325], [2.938, 1.618, 17.329], [8.44, 5.905, 16.236], [7.12, 9.904, 17.748], [0.342, 5.757, 23.418], [5.529, 8.633, 20.222], [3.841, 4.497, 21.84], [0.344, 0.501, 23.408], [8.591, 0.53, 19.755], [2.349, 0.495, 19.846], [0.85, 7.797, 15.369], [0.342, 4.499, 21.838], [5.592, 4.466, 23.793], [7.343, 4.499, 21.838], [5.485, 5.716, 20.253], [0.343, 1.976, 22.029], [9.096, 9.71, 23.773], [2.092, 6.907, 23.838], [7.447, 4.208, 18.773], [3.843, 7.221, 22.023], [0.342, 7.22, 22.021], [9.093, 8.336, 22.305], [9.239, 8.493, 20.268], [9.126, 3.096, 20.286], [2.095, 3.09, 22.325], [9.094, 1.649, 23.846], [7.342, 7.22, 22.022], [7.345, 1.975, 22.03], [0.404, 1.991, 18.664], [4.893, 0.462, 19.113], [0.29, 4.116, 19.478], [5.596, 1.65, 23.847], [2.094, 9.712, 23.773], [2.064, 8.295, 20.221], [8.786, 8.695, 16.016], [3.838, 9.746, 21.82], [3.506, 9.055, 17.397], [5.179, 4.241, 13.865], [0.422, 9.474, 18.434], [0.05, 7.223, 17.557], [10.194, 4.316, 17.446], [3.587, 10.209, 15.604], [8.787, 2.994, 15.245], [5.908, 7.685, 16.317], [1.428, 2.323, 14.955], [3.132, 6.253, 12.239], [4.474, 4.031, 15.874], [3.469, 8.429, 14.746], [1.628, 5.716, 19.446], [7.678, 0.114, 13.252], [0.132, 8.928, 16.537], [4.306, 1.225, 11.186], [2.791, 7.96, 12.933], [8.033, 0.352, 16.603], [7.464, 7.014, 13.85], [1.125, 8.601, 12.53], [7.68, 1.999, 17.528], [1.441, 4.825, 15.107], [4.186, 7.365, 16.78], [7.554, 7.401, 15.681]]}, "structure_after_r2SCAN": {"cell_angstrom": [10.5, 10.5, 29.0], "elements": "Si O O O O Si O Si O O O O O O O O Si O O O O Si Si O Si Si Si Si O O O O O O O O O Si O O O Si Si O O O Si O Si Si Si Si O O Si O O O O O O O Si Si O O Si Si O Si O O O O O O O Hf O O O O O O Hf Hf Hf Hf Hf Hf Hf O O Hf Hf Hf Hf Hf Hf Hf Hf Hf Hf O O O O O Hf O O O Hf O O Hf O O O O O O O O O O O O O Hf O O Hf O O O O O Hf O O O O O O O O O O Te O O O O Te O O Ti Ti O Ti Ti O O O O Ti Ti", "tags": "000001100110010111111111100010001000000110111110011101001001010011111110221112121112121112222121111112212212211121221112221222122211222211122112111111111111111111111111", "positions_angstrom": [[9.438, 1.567, 7.289], [3.667, 6.087, 7.448], [10.252, 8.343, 5.668], [7.912, 2.169, 7.442], [0.241, 3.894, 8.57], [10.525, 9.137, 11.737], [4.239, 3.82, 10.499], [0.986, 3.529, 7.197], [6.335, 0.138, 7.203], [7.45, 7.589, 10.024], [4.03, 9.019, 11.839], [3.45, 8.221, 8.972], [4.907, 9.695, 5.312], [10.77, 3.151, 12.898], [9.073, 8.654, 8.168], [7.685, -0.054, 14.797], [8.912, 5.879, 13.136], [6.396, 2.999, 11.559], [1.787, 4.829, 10.533], [10.31, 5.127, 19.397], [9.3, 9.176, 12.801], [6.557, 6.227, 10.312], [6.504, 4.254, 12.564], [10.403, 5.709, 13.632], [0.723, 3.713, 10.095], [6.342, 1.71, 7.559], [2.511, 9.424, 8.382], [1.383, 8.343, 5.872], [10.577, 0.181, 11.204], [2.467, 2.821, 7.319], [5.47, 8.047, 7.252], [5.261, 2.635, 6.742], [7.41, 4.948, 9.745], [9.355, 0.16, 6.508], [1.267, 4.969, 6.523], [10.402, 2.577, 6.433], [9.43, 6.233, 8.908], [3.481, 10.419, 5.723], [10.253, 1.352, 8.683], [1.864, 10.352, 9.479], [5.222, 6.432, 9.47], [2.72, 5.62, 6.202], [1.72, 3.188, 13.681], [9.721, 3.928, 10.677], [5.855, 2.007, 9.119], [6.259, 5.713, 11.85], [3.129, 4.611, 11.44], [7.583, 8.795, 5.923], [6.082, 9.27, 6.388], [5.222, 2.484, 10.542], [4.771, -0.067, 12.24], [8.99, 7.719, 9.434], [2.229, 6.995, 5.438], [1.372, 2.275, 10.381], [9.071, 9.065, 6.579], [2.196, 9.582, 5.153], [8.558, 1.593, 12.578], [1.453, 8.596, 7.478], [3.56, 4.339, 5.535], [6.378, 10.131, 12.251], [3.37, 10.364, 7.364], [10.086, 8.284, 10.447], [4.518, 7.212, 8.261], [3.714, 2.834, 6.222], [8.197, 4.226, 13.031], [8.929, 6.149, 11.534], [9.248, 2.836, 13.31], [8.954, 5.233, 10.143], [2.838, 3.483, 12.563], [0.712, 0.883, 9.91], [2.279, 9.955, 15.676], [3.457, 1.497, 5.292], [1.079, 9.09, 21.487], [4.584, 1.316, 21.695], [4.678, 6.47, 18.387], [4.222, 0.321, 13.725], [4.282, 5.236, 15.894], [8.082, -0.156, 23.076], [6.29, 2.031, 19.871], [8.078, 9.09, 21.488], [10.528, -0.02, 16.212], [6.943, 4.113, 16.139], [2.984, 2.716, 19.862], [6.33, 6.251, 23.506], [8.171, 5.301, 19.593], [4.582, -0.158, 23.074], [0.748, 5.682, 15.44], [8.174, 1.67, 19.261], [4.454, 8.733, 19.212], [2.83, 7.681, 21.971], [9.831, 2.434, 21.991], [9.829, 3.808, 23.46], [2.832, 0.994, 23.511], [1.102, 6.75, 19.13], [6.331, 7.681, 21.971], [1.01, -0.235, 19.57], [8.868, 3.473, 16.627], [1.55, 1.364, 16.416], [8.149, 8.618, 19.243], [4.445, 4.669, 19.443], [4.342, 1.426, 18.828], [8.08, 5.1, 23.086], [4.58, 5.101, 23.085], [4.842, 3.428, 17.967], [9.83, 6.25, 23.506], [6.329, 9.055, 23.438], [8.13, 6.754, 18.143], [2.828, 3.808, 23.46], [6.332, 2.433, 21.992], [3.472, 1.34, 16.99], [9.311, 5.403, 16.129], [7.714, 9.381, 17.479], [1.08, 5.1, 23.084], [6.327, 8.072, 19.888], [4.579, 3.841, 21.506], [1.081, -0.156, 23.074], [9.284, -0.108, 19.456], [3.065, -0.119, 19.554], [1.43, 7.515, 14.9], [1.08, 3.842, 21.504], [6.33, 3.809, 23.46], [8.081, 3.843, 21.505], [6.282, 5.183, 19.981], [1.081, 1.319, 21.696], [9.833, 9.053, 23.439], [2.829, 6.25, 23.504], [8.161, 3.648, 18.532], [4.581, 6.564, 21.689], [1.08, 6.564, 21.688], [9.831, 7.68, 21.971], [9.823, 7.648, 19.92], [9.876, 2.476, 19.973], [2.832, 2.433, 21.991], [9.832, 0.993, 23.513], [8.08, 6.564, 21.688], [8.083, 1.318, 21.697], [1.126, 1.391, 18.47], [5.443, -0.178, 18.565], [1.049, 3.47, 19.16], [6.334, 0.993, 23.513], [2.832, 9.056, 23.439], [2.75, 7.697, 19.911], [9.464, 8.258, 16.001], [4.576, 9.089, 21.486], [3.884, 8.488, 17.13], [5.59, 4.09, 13.84], [0.988, 8.888, 18.21], [1.086, 6.715, 17.158], [10.977, 3.404, 17.078], [4.169, 9.808, 15.447], [9.212, 2.617, 14.882], [6.36, 7.298, 16.171], [1.817, 1.841, 14.519], [3.369, 6.107, 12.099], [5.199, 3.606, 15.756], [3.974, 8.148, 14.446], [2.375, 5.105, 19.132], [7.977, -0.08, 13.036], [0.876, 8.58, 16.263], [4.512, 1.163, 11.201], [3.047, 7.823, 12.776], [8.668, -0.186, 16.325], [7.996, 6.667, 14.171], [1.407, 8.536, 12.325], [8.393, 1.475, 17.241], [1.958, 4.34, 14.784], [4.716, 6.869, 16.649], [8.17, 6.942, 16.116]]}, "run_times": ["melt and quench of 2 cells with the learned potential PET-MAD, 64 runs (168 atoms): 2,744 to 5,994 s each on 4 vCPUs (AMD EPYC, Intel Xeon).", "r²SCAN relaxation, 128 runs (168 atoms): 97 to 1,153 s each on 16 vCPUs (AMD EPYC, Intel Xeon).", "HSE06 single point, 4 runs (168 atoms): 422 to 689 s each on 16 vCPUs (AMD EPYC, Intel Xeon)."]}